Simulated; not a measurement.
{"material": "Fm-3m Pt(111) on P6₃/mmc Nb₂GaC(0001)", "family": "joints between two conductors", "design": {"substrate": "Nb2GaC", "film": "Pt", "fit": 1}, "method": "One abrupt interface between two stoichiometric slabs in vacuum, at 0 K, with the film strained to the substrate. Indices are on the axes of each space group's standard setting. Each crystal was relaxed beforehand in r²SCAN+rVV10 in VASP. The learned potential PET-MAD ranked its faces and endings, and with D3 chose the arrangement, and but for magnetic metals and some other magnets set the film's thinning and inner displacements and each slab's far face, which DFT holds as they are. r²SCAN+rVV10 in our DFT code (PAW, 480 eV, dipole correction) relaxed up to 6 Å on each side of the interface, and the same atoms of each slab alone, for up to three pairs of endings. The values are those of the pair with the highest work of separation less the cost of its two cuts, which is the potential's less what the bare slabs gain in DFT.", "check_against_measurements": {"summary": "The works were compared with published values for 30 pairs. The 6 pairs of solid elements, whose values rest on estimated surface energies, were 0.27 J/m² off (root mean square), but the 24 of a metal on a carbide, nitride or boride, mostly measured as liquid drops and then raised by 28% (the median by which the solid metals' calculated surface energies exceed their liquids' measured surface tensions), were 1.3 J/m² too high on average, and their differences hardly beat predicting none (1.15 against 1.26 J/m²). The work functions of 41 faces, nearly all of elements, were 0.31 eV off, and 0.11 eV too low on average. Works between other compounds, and the distance, are unchecked. About a fifth of the library was added after this comparison: most of its magnets, ordered alloys and semimetals, every crystal of over 24 atoms, and those with Pr, Nd or a noble gas.", "properties": {"work of separation": {"bar": "missed, with an error in a change of 1.18 J/m², against a bar of 0.45 and 1.44 for predicting no change", "least_change_taken_as_resolved": "1.45 J/m²"}, "contact potential": {"bar": "missed, with an error in a change of 0.41 eV, against a bar of 0.30 and 0.82 for predicting no change", "least_change_taken_as_resolved": "0.45 eV"}}}, "warnings": ["Nothing tests how far the two crystals would react in time, or whether this interface could be grown. Other faces, endings or oxygen contents can give very different values."], "substrate": {"formula": "Nb2GaC", "space_group": "P6_3/mmc", "lattice_lengths_A": [3.126, 3.126, 13.54], "face": "(0001)", "cells_in_the_ending": 1, "outer_planes_before_relaxing": "Nb, C at 1.2 Å, Nb at 2.5 Å", "on_the_relaxed_bare_face": "each element's outermost atom lies at a depth of 0.0 Å for Nb, 1.1 Å for C and 4.6 Å for Ga", "bare_work_function_eV": 4.78}, "film": {"formula": "Pt", "space_group": "Fm-3m", "lattice_lengths_A": [3.935, 3.935, 3.935], "face": "(111)", "cells_in_the_ending": 1, "outer_planes_before_relaxing": "Pt, Pt at 2.3 Å", "note": "The lattice lengths are the unstrained crystal's, and the bare levels the strained film's.", "bare_work_function_eV": 5.85}, "fit": "9 cells of Pt(111) on 7 of Nb₂GaC(0001), with [01-1] along [5-4-10], in 59.2 Å² and 110 atoms; the film is strained by −0.9% and −0.9% in the plane and +1.4% along its normal", "values": {"work_of_separation_J_per_m2": 5.98, "shortest_distance_across_A": 2.52, "contact_potential_eV": 1.08}, "standard_errors": {}, "definitions": {"work_of_separation_J_per_m2": "The energy to part the interface into two relaxed slabs, with the film still strained.", "shortest_distance_across_A": "The shortest distance between an atom of the substrate and one of the film.", "contact_potential_eV": "The film's work function less the substrate's, on the bare faces that join."}, "search": ["the learned potential PET-MAD, with D3's dispersion, relaxed 32 placings of 2 pairs of endings, and has a work of separation of 6.23 J/m² for this one", "Nb₂GaC ends, before relaxing and in one cell of its face, in Nb, C at 1.2 Å, Nb at 2.5 Å"], "other_endings": [], "bonding": "shortest distance across 2.52 Å (Pt–Nb, the film's atom first); contacts within 1.17 times their covalent radii and 0.7 Å of both atoms' shortest: Pt–Nb 32.1 per nm² at 2.52–3.29 Å", "structure": {"cell_A": [[-1.563, 8.122, 0.0], [-6.252, -5.415, 0.0], [0.0, 0.0, 38.4]], "symbols": "Ga Nb C Nb Ga Nb C Nb Ga Nb C Nb Ga Nb C Nb Ga Nb C Nb Ga Nb C Nb Ga Nb C Nb Ga Nb C Nb Ga Nb C Nb Ga Nb C Nb Ga Nb C Nb Ga Nb C Nb Ga Nb C Nb Ga Nb C Nb Pt Pt Pt Pt Pt Pt Pt Pt Pt Pt Pt Pt Pt Pt Pt Pt Pt Pt Pt Pt Pt Pt Pt Pt Pt Pt Pt Pt Pt Pt Pt Pt Pt Pt Pt Pt Pt Pt Pt Pt Pt Pt Pt Pt Pt Pt Pt Pt Pt Pt Pt Pt Pt Pt", "substrate_atoms": 56, "positions_from_the_learned_potential_A": [[-4.69, -0.91, 6.61], [-3.13, -1.81, 8.71], [-4.69, -2.71, 9.93], [-4.69, -0.9, 11.16], [-3.13, -1.8, 13.32], [-4.69, -0.9, 15.5], [-4.66, -2.71, 16.69], [-3.06, -1.8, 17.92], [-6.25, 1.8, 6.61], [-4.69, 0.9, 8.71], [-6.26, -0.0, 9.93], [-6.25, 1.8, 11.16], [-4.69, 0.9, 13.32], [-6.26, 1.8, 15.49], [-6.24, -0.0, 16.77], [-4.69, 0.98, 17.93], [-3.12, 1.8, 6.61], [-1.57, 0.9, 8.71], [-3.13, -0.0, 9.93], [-3.13, 1.8, 11.16], [-1.56, 0.9, 13.32], [-3.11, 1.81, 15.48], [-3.15, 0.01, 16.74], [-1.56, 0.93, 17.91], [-4.69, 4.51, 6.61], [-3.13, 3.61, 8.71], [-4.69, 2.71, 9.93], [-4.69, 4.51, 11.16], [-3.13, 3.61, 13.32], [-4.69, 4.51, 15.47], [-4.7, 2.72, 16.68], [-3.15, 3.6, 17.91], [-6.25, -3.61, 6.61], [-6.25, 3.61, 8.71], [-0.0, -0.0, 9.93], [-6.25, -3.61, 11.16], [-6.25, 3.61, 13.32], [-6.26, -3.62, 15.47], [-1.58, 8.09, 16.73], [-6.29, 3.62, 17.91], [-1.56, 4.51, 6.61], [-6.25, -1.81, 8.71], [-1.57, 2.71, 9.93], [-1.57, 4.51, 11.16], [-6.25, -1.8, 13.32], [-1.54, 4.51, 15.49], [-1.55, 2.73, 16.72], [-6.19, -1.86, 17.93], [-1.56, -0.91, 6.61], [-1.57, 6.32, 8.71], [-3.13, 5.41, 9.93], [-1.57, -0.9, 11.16], [-1.56, 6.32, 13.32], [-1.57, -0.89, 15.48], [-3.14, 5.4, 16.66], [-1.6, 6.26, 17.93], [-6.22, 0.23, 31.79], [-1.53, 5.34, 29.47], [-4.66, 0.53, 27.19], [-6.23, 0.23, 24.93], [-1.56, 5.38, 22.61], [-6.84, -1.19, 20.26], [-2.58, 6.55, 31.79], [-2.57, -1.88, 29.47], [-7.26, 1.43, 27.19], [-2.58, 6.55, 24.91], [-2.59, -1.88, 22.57], [-3.12, 5.12, 20.12], [-3.62, -0.67, 31.79], [-5.18, -0.98, 29.47], [-2.05, -0.38, 27.19], [-3.62, -0.68, 24.92], [-5.2, -0.99, 22.64], [-4.22, -2.2, 20.19], [-6.74, 2.94, 31.79], [-0.49, -0.07, 29.47], [-5.18, 3.23, 27.19], [-6.74, 2.94, 24.91], [-0.49, -0.04, 22.56], [-7.18, 1.54, 20.25], [-1.53, 1.13, 31.79], [-3.09, 0.83, 29.47], [-6.22, -3.99, 27.19], [-1.53, 1.14, 24.9], [-3.08, 0.83, 22.61], [-2.05, -0.4, 20.15], [-4.14, 2.03, 31.79], [-5.7, 1.73, 29.47], [-2.57, 2.33, 27.19], [-4.13, 2.04, 24.92], [-5.68, 1.76, 22.64], [-4.65, 0.46, 20.36], [-5.7, -2.48, 31.79], [-1.01, 2.63, 29.47], [-4.14, -2.18, 27.19], [-5.71, -2.49, 24.91], [-1.03, 2.64, 22.56], [-6.25, -3.93, 20.1], [-2.05, 3.84, 31.79], [-3.62, 3.54, 29.47], [-6.74, -1.28, 27.19], [-2.06, 3.84, 24.9], [-3.61, 3.56, 22.57], [-2.57, 2.29, 20.14], [-4.66, 4.74, 31.79], [-4.66, -3.68, 29.47], [-3.09, 5.04, 27.19], [-4.66, 4.74, 24.9], [-4.66, -3.68, 22.56], [-5.08, 3.23, 20.16]], "relaxed_positions_A": [[-4.69, -0.91, 6.61], [-3.13, -1.81, 8.71], [-4.69, -2.71, 9.93], [-4.69, -0.9, 11.16], [-3.13, -1.8, 13.32], [-4.69, -0.9, 15.5], [-4.67, -2.72, 16.69], [-3.08, -1.8, 17.93], [-6.25, 1.8, 6.61], [-4.69, 0.9, 8.71], [-6.26, -0.0, 9.93], [-6.25, 1.8, 11.16], [-4.69, 0.9, 13.32], [-6.27, 1.78, 15.5], [-6.25, -0.0, 16.77], [-4.7, 0.96, 17.94], [-3.12, 1.8, 6.61], [-1.57, 0.9, 8.71], [-3.13, -0.0, 9.93], [-3.13, 1.8, 11.16], [-1.56, 0.9, 13.32], [-3.13, 1.79, 15.49], [-3.16, 0.0, 16.74], [-1.56, 0.92, 17.93], [-4.69, 4.51, 6.61], [-3.13, 3.61, 8.71], [-4.69, 2.71, 9.93], [-4.69, 4.51, 11.16], [-3.13, 3.61, 13.32], [-4.7, 4.5, 15.47], [-4.69, 2.71, 16.69], [-3.16, 3.62, 17.93], [-6.25, -3.61, 6.61], [-6.25, 3.61, 8.71], [-0.0, -0.0, 9.93], [-6.25, -3.61, 11.16], [-6.25, 3.61, 13.32], [-6.27, -3.63, 15.48], [-1.57, 8.09, 16.74], [-6.28, 3.62, 17.92], [-1.56, 4.51, 6.61], [-6.25, -1.81, 8.71], [-1.57, 2.71, 9.93], [-1.57, 4.51, 11.16], [-6.25, -1.8, 13.32], [-1.56, 4.49, 15.5], [-1.56, 2.73, 16.73], [-6.21, -1.85, 17.94], [-1.56, -0.91, 6.61], [-1.57, 6.32, 8.71], [-3.13, 5.41, 9.93], [-1.57, -0.9, 11.16], [-1.56, 6.32, 13.32], [-1.57, -0.9, 15.49], [-3.14, 5.4, 16.67], [-1.61, 6.26, 17.95], [-6.23, 0.23, 31.79], [-1.53, 5.34, 29.46], [-4.66, 0.53, 27.18], [-6.21, 0.27, 24.92], [-1.55, 5.4, 22.62], [-6.85, -1.18, 20.29], [-2.58, 6.55, 31.79], [-2.58, -1.88, 29.46], [-7.27, 1.43, 27.18], [-2.58, 6.59, 24.9], [-2.59, -1.87, 22.58], [-3.14, 5.1, 20.17], [-3.62, -0.67, 31.79], [-5.18, -0.98, 29.46], [-2.05, -0.38, 27.18], [-3.61, -0.64, 24.91], [-5.2, -0.99, 22.64], [-4.25, -2.2, 20.22], [-6.75, 2.94, 31.79], [-0.49, -0.07, 29.46], [-5.18, 3.23, 27.18], [-6.73, 2.97, 24.9], [-0.47, -0.04, 22.57], [-7.16, 1.53, 20.28], [-1.54, 1.13, 31.79], [-3.1, 0.83, 29.46], [-6.22, -3.99, 27.18], [-1.52, 1.17, 24.89], [-3.06, 0.83, 22.61], [-2.04, -0.42, 20.18], [-4.14, 2.03, 31.79], [-5.7, 1.73, 29.46], [-2.58, 2.33, 27.18], [-4.11, 2.08, 24.91], [-5.66, 1.76, 22.64], [-4.63, 0.47, 20.4], [-5.7, -2.48, 31.79], [-1.01, 2.63, 29.46], [-4.14, -2.18, 27.18], [-5.69, -2.46, 24.9], [-1.01, 2.65, 22.56], [-6.25, -3.94, 20.12], [-2.06, 3.84, 31.79], [-3.62, 3.54, 29.46], [-6.74, -1.28, 27.18], [-2.03, 3.88, 24.9], [-3.59, 3.56, 22.58], [-2.57, 2.28, 20.16], [-4.66, 4.74, 31.79], [-4.66, -3.68, 29.46], [-3.1, 5.04, 27.18], [-4.65, 4.77, 24.9], [-4.65, -3.68, 22.57], [-5.07, 3.21, 20.19]], "largest_force_eV_per_A": 0.028}, "run_times": ["structure search with the learned potential PET-MAD and D3 (110 atoms): 153 s on 16 vCPUs (AMD EPYC).", "r²SCAN+rVV10 relaxation of a slab in our DFT code, 3 runs (54 to 110 atoms): 62 to 138 s each on 16 vCPUs (AMD EPYC, Intel Xeon).", "r²SCAN+rVV10 single point of a slab in our DFT code (110 atoms): 209 s on 60 vCPUs (AMD EPYC).", "r²SCAN+rVV10 single point of a slab in our DFT code, 2 runs (54 to 56 atoms): 46 to 64 s each on 16 vCPUs (AMD EPYC)."]}